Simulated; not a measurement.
{"formula": "Bi2O2(SO3)", "space_group": "P1", "property": "band gap", "method": {"name": "HSE06, without phonons or spin–orbit coupling, but for the values that name the coupling", "program": "dft", "known_error": "In our tests on 56 compounds of Tl, Pb or Bi, HSE06 without spin–orbit coupling missed the measured gap by 0.5 eV on average, and was usually too wide."}, "notes": ["The change that spin–orbit coupling makes to the gap is from HSE06 made self-consistent with it.", "In our tests on 16 gaps under 4 eV, HSE06 with the coupling was 0.2 eV narrower than measured on average, and it can be 1 eV narrower in an ionic crystal.", "Coordinates of k are in the reciprocal axes of the conventional cell."], "values": {"band_gap_eV": 3.22, "gap_type": "indirect", "valence_top_at": "zone-boundary point k = (0.5, 0.5, −0.5)", "conduction_bottom_at": "Γ", "least_direct_gap_eV": 3.82, "least_direct_gap_at": "zone-boundary point k = (0.5, 0.5, −0.5)", "band_gap_with_spin_orbit_eV": 2.57, "least_direct_gap_with_spin_orbit_eV": 3.3}, "structure": {"cell": {"a": 4.154, "b": 4.244, "c": 6.966, "alpha": 105.49, "beta": 99.94, "gamma": 91.96}, "sites": [["Bi", "1a", 0, 0, 0], ["Bi", "1a", 0.4468, 0.3031, 0.6461], ["S", "1a", 0.7728, 0.5713, 0.3531], ["O", "1a", 0.1379, 0.5208, 0.3791], ["O", "1a", 0.5254, 0.8237, 0.8094], ["O", "1a", 0.644, 0.3762, 0.128], ["O", "1a", 0.7464, 0.9236, 0.355], ["O", "1a", 1.0029, 0.3303, 0.8113]], "relaxed_in": "r²SCAN", "starting_structure": "a calculated one from the Alexandria database"}, "ground_state": {"method": "r²SCAN", "program": "dft", "energy_above_hull_meV_per_atom": 102, "band_gap_eV": 2.52, "band_gap_with_spin_orbit_eV": 1.9, "magnetic_order": "none"}, "run_times": {"this_property": ["HSE06 single point with band energies, 2 runs (8 atoms): 11 s (36 k-points, bands at 2 k-points) and 16 s (96 k-points, bands at 3 k-points) on 16 vCPUs (AMD EPYC).", "HSE06+SOC single point with band energies (8 atoms, 36 k-points, bands at 2 k-points): 45 s on 16 vCPUs (AMD EPYC).", "Together these used 19 vCPU-minutes."]}}